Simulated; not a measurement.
{"formula": "TaON", "space_group": "P2_1/c", "property": "point defect", "of": {"defect": "interstitial H"}, "method": {"name": "r²SCAN supercell at one k-point, searched from several starting structures in PBEsol, corrected for its size, and set against HSE06's band edges, with the energies of the states that are stable or nearly so from a larger supercell of 192 atoms", "program": "VASP 6.6.1, with our DFT code for the band edges and the permittivity, and pydefect 0.10.1 for the correction", "known_error": "Hydrogen's levels were 0.07 eV from measured ones on average in eight semiconductors, though in wide gaps it came out deep where a shallow state is also seen; formation energies were 0.5 eV off for Schottky and Frenkel pairs, nearly all in halides, and a like calculation of neutral oxygen vacancies was 0.8 eV off; those tests had no larger supercell."}, "notes": ["Charges from +1 to −1 were calculated, in a supercell of 96 atoms whose images lie 10.4 Å apart. There, at one mean-value k-point, away from Γ, VASP relaxed 18 defect structures with PBEsol, and then, with r²SCAN, the best at each charge that the defect held. A relaxation stops, often at its first step in the second functional, once it is predicted to gain under 4 meV more in the first or 8 meV in the second, and that gain is counted. One that runs out of steps may have up to 50 meV left. The size correction (after Kumagai and Oba) uses a static permittivity of 19 to 33 by axis.", "Only its likeliest places were calculated, so a lower one may have been missed. Only the nearest neighbours are listed, so longer bonds may be left out. In such a compound of Ta, HSE06's gap may be too wide as well as too narrow, and the levels' depths err with it. The edges' error also passes into the formation energies of charged states, and of those with a shallow or localised carrier.", "The remaining notes are on the crystal's structure and ground state.", "The gap in r²SCAN is typically 20 to 30% too narrow, by our tests."], "caution": "The crystal's structure or ground state is in some doubt; see the notes after the results.", "values": {"host_band_gap_eV": 3.12, "stable_charges": [1, -1], "transition_levels": [{"charges": "+1/-1", "above_valence_band_eV": 2.8, "below_conduction_band_eV": 0.32}], "formation_energy_with_fermi_level_at_valence_band_top_eV": {"+1": -0.64, "-1": 4.96}, "formation_energy_with_fermi_level_in_mid_gap_eV": 0.92, "growth_for_these_energies": {"favours_the_defect": "most", "chemical_potentials_from_elements_at_0_K_eV": {"H": -0.71}, "in_equilibrium_with": ["H₂ gas at 1000 K and 1 bar"]}}, "structure": {"cell": {"a": 4.972, "b": 5.035, "c": 5.186, "beta": 99.64}, "sites": [["Ta", "4e", 0.207, 0.0453, 0.2839], ["O", "4e", 0.4378, 0.1742, 0.653], ["N", "4e", 0.0557, 0.744, 0.5211]], "relaxed_in": "r²SCAN", "starting_structure": "a measured one from the Crystallography Open Database"}, "ground_state": {"method": "r²SCAN", "program": "our DFT code", "energy_above_hull_meV_per_atom": 0, "magnetic_order": "none"}, "notes_on_the_results": {"notes": ["Aligned by the mean electrostatic potential, HSE06's valence-band top lies 0.54 eV below r²SCAN's, and its conduction-band bottom 0.26 eV above r²SCAN's, whose gap is 2.33 eV with the supercell's settings. These values leave out spin–orbit coupling, which hardly changes the ground state's gap. Unless it is said below, a deep level stays put while those edges move, so its depth changes by that edge's shift.", "With r²SCAN, VASP also relaxed the states that are stable or nearly so in a larger supercell, of 192 atoms whose images lie 13.1 Å apart, and corrected them likewise. That changed their energies by +0.01 eV at +1 and −0.01 eV at −1. The results include those changes, while the structures and any other state's energy are the first cell's. Counting from the valence-band top, the first cell alone gave (+1/−1) at 2.81 eV.", "The level (+1/−1) takes more than one electron at once (negative U), and there the charge 0 lies 0.30 eV higher by a hydrogen-like estimate.", "At a charge of +1, it has 1 O at 1.00 Å. At a charge of −1, it has 2 Ta at 1.87 Å, 1 O at 1.97 Å and 4 N at 2.04 to 2.23 Å.", "H₂ is taken as no richer than at 1000 K and 1 bar, and all else is at 0 K. Steam and hydrogen's other gaseous compounds are counted only as solids at 0 K, so in a crystal that hydrogen reduces easily the true formation energy is higher. With the Fermi level less than 0.64 eV above the valence-band top its energy is below zero, so it would form until it had pushed the Fermi level back.", "The remaining notes are on the crystal's structure and ground state.", "Only estimates put some other structures of this formula higher, so one may still be lower. They rest partly on a stored DFT result in ABINIT's r²SCAN, shifted by a fit to the scale of our DFT code's r²SCAN, and partly on a structure that a learned potential relaxed, and DFT didn't."]}, "run_times": {"this_property": ["Our DFT code, r²SCAN single point (12 atoms, 80 k-points): 8 s on 4 vCPUs (AMD EPYC).", "Our DFT code, HSE06 single point with band energies (12 atoms, 80 k-points, bands at 5 k-points): 49 s on 16 vCPUs (AMD EPYC).", "Our DFT code, r²SCAN single point with band energies (12 atoms, 160 k-points, bands at 4 k-points): 14 s on 4 vCPUs (AMD EPYC).", "Our DFT code, r²SCAN DFPT Γ-point phonons, permittivity and Born charges with their ground state (12 atoms, 120 k-points, further k-points of its own for the field's response): 18 s on 16 vCPUs (AMD EPYC).", "pydefect, finite-size charge corrections, 22 runs: 2 to 3 s each on 4 vCPUs (AMD EPYC), summing to 57 s.", "Its runs, timed or not, include those on the perfect crystal, and any on an element, but not those behind its hull of competing phases."]}}